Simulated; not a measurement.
{"formula": "KNbS2", "space_group": "P6_3/mmc", "property": "lattice thermal conductivity", "of": {"temperature_K": 300}, "method": {"name": "the phonons' Boltzmann equation with three-phonon, four-phonon and isotope scattering, and wave-like tunnelling between branches, on forces from r²SCAN", "program": "The DFT code, phono3py 4.13 and FourPhonon 1.3, with our own scripts for the force constants", "known_error": "In our test of r²SCAN near 300 K on 44 crystals that are bonded in three dimensions, it lay typically 13% above single crystals' measured values and 50% above polycrystals', and one in ten was off by a factor of 2."}, "notes": ["The conductivity is a mean over directions, for the perfect lattice as it is at 0 K, whether or not that survives to this temperature.", "The force constants were fitted to the forces in 78 randomly displaced supercells, with Born charges found by perturbation theory with r²SCAN.", "The strongest bonds set the cubic forces' share, which says little of a loosely held atom.", "The carriers' medians are weighted by the heat that each mode carries, and that of the free path needn't be the product of the other two. These medians follow whichever modes still carry the heat, so more scattering can raise them.", "The carriers' speed along a direction is only its part that way, and the figures that name no direction are of the mean.", "Branches are counted from the lowest at each wavevector.", "The phonons' mesh has 1,805 wavevectors, and a listed mode's share of the heat is that of all its equivalent wavevectors together. The modes nearest Γ also stand for the longer waves that the mesh misses, so their shares, and those of the lowest frequencies, depend on the mesh.", "Tunnelling between branches is in the conductivity, and is left out of the shares of the heat and of the medians.", "The grains' walls are taken to scatter every phonon. The values by axis within one grain include tunnelling.", "The crystal is taken as perfectly ordered, and any mixing of its elements on one kind of site, as in a solid solution, would usually lower the conductivity, and greatly if their masses differ widely.", "Wavevectors q are in the reciprocal axes of the conventional cell."], "caution": "Some of these results are doubtful; see the notes after them.", "structure": {"cell": {"a": 3.463, "c": 15.542}, "sites": [["K", "2a", 0, 0, 0], ["Nb", "2b", 0, 0, 0.25], ["S", "4f", "1/3", "2/3", 0.1512]], "relaxed_in": "r²SCAN", "starting_structure": "a calculated one from the Materials Project"}, "values": {"conductivity_W_per_m_K": 12, "conductivity_by_axis_W_per_m_K": {"a": 16, "b": 16, "c": 5.8}, "isotopically_pure_conductivity_W_per_m_K": 13, "conductivity_in_100_nm_grains_W_per_m_K": 7.9, "conductivity_by_axis_within_one_100_nm_grain_W_per_m_K": {"a": 10, "b": 10, "c": 3.7}, "frequency_below_which_heat_is_carried_in_100_nm_grains_cm-1": {"50%": 108, "90%": 176}, "percent_of_heat_by_the_lowest_three_branches_in_100_nm_grains": 42, "lattice_thermal_diffusivity_mm2_per_s": 6.8, "isochoric_heat_capacity_MJ_per_m3_K": 1.83, "heat_carriers": {"median_free_path_nm": 43, "median_speed_km_per_s": 2.9, "median_lifetime_ps": 14, "percent_of_heat_capacity_that_carries_half_the_heat": 3.4}, "heat_carriers_along_the_best_direction": {"median_speed_km_per_s": 2.3, "median_lifetime_ps": 14, "percent_of_heat_capacity_that_carries_half_the_heat": 2.1}, "heat_carriers_along_the_worst_direction": {"median_speed_km_per_s": 1.9, "median_lifetime_ps": 15, "percent_of_heat_capacity_that_carries_half_the_heat": 0.84}, "frequency_below_which_heat_is_carried_cm-1": {"50%": 95, "90%": 161}, "percent_of_heat_by_frequency_cm-1": {"0 to 40": 16, "40 to 60": 7, "60 to 80": 14, "80 to 100": 17, "100 to 120": 17, "120 to 140": 13, "140 to 160": 6, "160 to 180": 4, "180 to 200": 2, "over 200": 4}, "percent_of_heat_by_branch": {"1": 13, "2": 14, "3": 22, "4": 12, "5": 12, "6": 6, "7 to 24": 20}, "modes_that_carry_the_most_heat": [{"branch": 3, "at": "q = (1/19, 0, 0)", "equivalent_wavevectors": 6, "frequency_cm-1": 35, "speed_km_per_s": 5.9, "lifetime_ps": 120, "percent_of_heat": 5.5}, {"branch": 2, "at": "q = (1/19, 0, 0)", "equivalent_wavevectors": 6, "frequency_cm-1": 20, "speed_km_per_s": 3.4, "lifetime_ps": 230, "percent_of_heat": 3.6}, {"branch": 2, "at": "q = (1/19, 0, 1/5)", "equivalent_wavevectors": 12, "frequency_cm-1": 28, "speed_km_per_s": 3.8, "lifetime_ps": 61, "percent_of_heat": 2.0}, {"branch": 3, "at": "q = (2/19, 0, 0)", "equivalent_wavevectors": 6, "frequency_cm-1": 69, "speed_km_per_s": 5.5, "lifetime_ps": 70, "percent_of_heat": 1.8}, {"branch": 5, "at": "q = (2/19, 1/19, 1/5)", "equivalent_wavevectors": 24, "frequency_cm-1": 91, "speed_km_per_s": 4.7, "lifetime_ps": 26, "percent_of_heat": 1.7}, {"branch": 4, "at": "q = (2/19, 0, 1/5)", "equivalent_wavevectors": 12, "frequency_cm-1": 72, "speed_km_per_s": 5.5, "lifetime_ps": 27, "percent_of_heat": 1.3}, {"branch": 5, "at": "q = (2/19, 1/19, 0)", "equivalent_wavevectors": 12, "frequency_cm-1": 90, "speed_km_per_s": 4.9, "lifetime_ps": 34, "percent_of_heat": 1.3}, {"branch": 3, "at": "q = (0, 0, 1/5)", "equivalent_wavevectors": 2, "frequency_cm-1": 27, "speed_km_per_s": 6.3, "lifetime_ps": 79, "percent_of_heat": 1.0}], "heat_capacity_weighted_anharmonic_linewidth_percent_of_frequency": 0.74, "cubic_forces_at_classical_thermal_displacements_percent_of_harmonic": 15, "four_phonon_percent_of_heat_carrying_phonons_scattering": 9, "tunnelling_percent_of_conductivity": 1}, "ground_state": {"method": "r²SCAN", "program": "dft", "energy_above_hull_meV_per_atom": 0, "magnetic_order": "none"}, "notes_on_the_results": {"notes": ["The conductivity would be 12% higher without four-phonon scattering, and 7% lower in the relaxation-time approximation.", "Our own correction for the longest sound waves, which phono3py's mesh samples poorly, gives 7% of the conductivity.", "By the fitted force constants, the lowest optical mode at Γ is 53 cm⁻¹, moving the atoms mostly perpendicular to c, with 62% of its kinetic energy on Nb and 38% on S; and the lowest mode of the waves that double the cell, at A, is 34 cm⁻¹, moving the atoms mostly perpendicular to c, with 51% of its kinetic energy on Nb, 34% on S and 15% on K. Under 40 cm⁻¹ the fit can be off by tens of cm⁻¹, and can hide a weak instability. A mode can be low because its atoms are heavy, so these shares needn't show which atom is held most loosely.", "A separate calculation of its harmonic spectrum, by frozen waves, found no imaginary mode at its own wavevectors.", "The remaining notes are on the crystal's structure and ground state.", "At its size, the gap in r²SCAN is typically 20 to 40% too narrow, by our tests, and can be under half the real one."]}, "run_times": {"this_property": ["Drawing of randomly displaced supercells: 1 s on 4 vCPUs (AMD EPYC).", "r²SCAN single point, 54 runs: from 11 s (24 atoms, 10 k-points) to 22 s (32 atoms, 10 k-points) on 4 vCPUs (AMD EPYC), summing to 14 min.", "r²SCAN single point, 28 runs: from 7 s (40 atoms, 10 k-points) to 16 s (40 atoms, 24 k-points) on 16 vCPUs (AMD EPYC), summing to 4.3 min.", "r²SCAN DFPT permittivity and Born charges with their ground state (8 atoms, 162 k-points, further k-points of its own for the field's response): 13 s on 16 vCPUs (AMD EPYC).", "phono3py and FourPhonon, phonon Boltzmann transport with three-phonon scattering and randomly sampled four-phonon processes, after a fit of force constants to given forces (8 atoms, 1,805 three-phonon q-points): 3.8 min on 16 vCPUs (AMD EPYC).", "Together these used 3.2 vCPU-hours."]}}